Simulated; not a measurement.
{"formula": "LuNbO4", "space_group": "C2/c", "property": "vacancy", "of": {"defect": "Nb vacancy", "ends_as": "O on Nb's site beside a vacancy of O", "charge": 0}, "method": {"name": "r²SCAN supercell, relaxed in a fixed cell", "program": "dft", "known_error": "In 25 pure metals the vacancy's energy was 0.3 eV from the measured one on average and up to 1.1 eV off, and five vacancies other than O's in compounds with a gap were 0.2 to 1.1 eV too low; no alloy or metallic compound was checked, and of magnetic compounds only two oxides, whose O vacancies were 0.3 and 0.9 eV too high."}, "notes": ["It is in a supercell of 72 atoms that repeats every 10.0 Å.", "In the compound the chemical potential of Nb is at most its element's, and wherever it is lower, the vacancy costs less by as much.", "Only the neutral defect was calculated, though in a crystal with a gap a charged one may cost less.", "The remaining notes are on the crystal's structure and ground state.", "In a wide-gap oxide of Ti, V, Nb, Ta, Mo or W, the gap in r²SCAN is typically 0 to 15% below the measured edge of absorption, by our tests."], "caution": "Some of these results are doubtful; see the notes after them.", "structure": {"cell": {"a": 7.014, "b": 10.833, "c": 5.054, "beta": 132.17}, "sites": [["Lu", "4e", 0, 0.1282, 0.25], ["Nb", "4e", 0, 0.6097, 0.25], ["O", "8f", 0.1651, 0.2881, 0.6631], ["O", "8f", 0.2499, 0.0324, 0.793]], "relaxed_in": "r²SCAN", "starting_structure": "a calculated one from the Materials Project"}, "values": {"formation_energy_with_its_atom_put_in_its_element_eV": 14.18, "the_same_with_no_atom_moved_eV": 18.3, "element_as": "bcc Nb (space group Im-3m)", "change_of_net_moment_muB": 1.0}, "ground_state": {"method": "r²SCAN", "program": "dft", "energy_above_hull_meV_per_atom": 0, "magnetic_order": "none"}, "notes_on_the_results": {"notes": ["Relaxing moves the nearest atoms: 4 O by between 1.48 Å inwards and 0.32 Å outwards. That counts only the distance from the site, and the whole move is up to 2.03 Å. One O atom moves into the empty site and leaves its own, so the defect is an antisite beside a vacancy of O. The distances that shorten by 0.4 Å or more, to under 3.6 Å, are 1 Nb–O from 2.45 to 2.01 Å, 1 O–O from 3.08 to 1.35 Å, 1 O–O from 2.91 to 1.35 Å, 2 Lu–O from 4.18 to 3.48 Å, 1 Lu–O from 5.35 to 3.58 Å, 1 Nb–O from 4.20 to 3.58 Å and 3 more, which may include new bonds.", "The crystal's gap in r²SCAN is 4.09 eV, and the vacancy leaves 2.0 electrons in it, about 0.5 eV above the valence band, and 1.0 empty states in it, about 1.9 eV above the valence band. Further filled levels lie up to about 0.2 eV above the valence band.", "Many real oxides, nitrides and halides trap a hole on one or two anions beside a cation's vacancy, and a functional without exact exchange tends to spread it. So such a vacancy's empty levels may lie much deeper in the gap, and nothing here shows that it is a shallow acceptor.", "A learned potential (PET-OMat) gave DFT its first guess. It also pushed the atoms around this vacancy to look for other minima, and the lowest that it reached in that way led DFT to the form that counts. Such a search can miss a still lower one. Six further starting structures for DFT had a new bond or two between the vacancy's anions. Those gave no clearly lower form. Also relaxed: the same site from a starting structure with bonded anions, 0.19 eV higher (its largest move is O's 1.11 Å, its shortest new contact is O–O at 1.38 Å and its highest filled level lies about 1.7 eV above the valence band); the same site from a starting structure with bonded anions, 0.77 eV higher (its largest move is O's 0.96 Å, its shortest new contact is O–O at 1.20 Å and its highest filled level lies about 0.6 eV above the valence band); the same site from a starting structure with bonded anions, 0.92 eV higher (its largest move is O's 1.13 Å, its shortest new contact is O–O at 1.32 Å and its highest filled level lies about 0.4 eV above the valence band); the same site from a starting structure with bonded anions, 1.51 eV higher; the same site from a starting structure with bonded anions, 2.47 eV higher; the same site from the undistorted crystal, 2.91 eV higher."]}, "run_times": {"this_property": ["The learned potential PET-OMat, relaxations of a supercell with a vacancy (71 atoms, 1 defect position): 78 s on 16 vCPUs (AMD EPYC).", "r²SCAN relaxation in a fixed cell, 17 runs (9 k-points): from 35 s (72 atoms, 6 steps) to 2.9 min (71 atoms, spin-polarised, 9 steps) on 16 vCPUs, summing to 23 min.", "r²SCAN single point, 18 runs (71 atoms, spin-polarised): from 34 s (9 k-points) to 1.9 min (24 k-points) on 16 vCPUs (AMD EPYC), summing to 16 min.", "r²SCAN single point, 2 runs (12 atoms): 9 s (54 k-points) and 24 s (144 k-points) on 4 vCPUs (AMD EPYC).", "Together these used 11 vCPU-hours.", "Its runs, timed or not, include those on the perfect crystal, but not any shared ones behind its element's energy."]}}